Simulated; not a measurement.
{"formula": "Ti2AgAl", "space_group": "P4/mmm", "property": "optical response and colour of a metal", "method": {"name": "r²SCAN", "program": "dft", "known_error": "In our tests on 21 metals, its reflectance near 633 nm missed the measured one by 4 percentage points in the median, but by 19 to 28 in copper, TiN and AuAl₂, and in an earlier test by 38 in VN."}, "notes": ["The spectrum is that of independent particles, without local fields or spin–orbit coupling. The free electrons' damping isn't calculated, but taken as 0.1 eV. The transitions between bands are smeared by 0.1 eV, and their lifetimes, which would smooth peaks and dips, are left out.", "A reflectance is a flat surface's at normal incidence, and the colour is that of its mirror reflection in daylight. They and ε are means over polarisations. The film is free-standing and has that mean ε, and the sunlight is AM1.5G. The sphere is far smaller than the wavelength, and a value for a range is a mean over photon energy.", "r²SCAN puts the filled d bands of Ag too high, so any transitions from them begin too low, in a true metal by some tenths of an eV. These are the figures of the magnetic order that is given, and can change much with that order. The plasma energy and colour can be far off if the moments are false.", "The lowest plasmon is taken as the first energy at which ε₁ rises through zero with an ε₂ under 2, or under 5 if that zero is sharp. The strongest peak of energy loss can lie far higher. Over 8 eV ε₁ often grazes zero, so the plasmon can be many eV wide, and another zero could have counted. Its energy hasn't been tested against measurement.", "The remaining notes are on the crystal's structure and ground state.", "r²SCAN can give a metal moments that are too large, or that the real one lacks, and can choose the wrong order."], "caution": "The crystal's structure or ground state is in some doubt; see the notes after the results.", "structure": {"cell": {"a": 3.948, "c": 4.259}, "sites": [["Ti", "2e", 0, 0.5, 0.5], ["Ag", "1a", 0, 0, 0], ["Al", "1c", 0.5, 0.5, 0]], "relaxed_in": "r²SCAN", "starting_structure": "a calculated one from the Alexandria database"}, "values": {"unscreened_plasma_energy_of_free_electrons_eV": 4.59, "least_unscreened_plasma_energy_over_polarisations_eV": 3.65, "polarisation_of_plasmon_and_onset": "across c", "lowest_plasmon_eV": 14.85, "interband_onset_eV": null, "reflectance_percent": {"450 nm": 49, "550 nm": 48, "633 nm": 50, "650 nm": 50}, "permittivity_at_633_nm": {"ε1": 0.16, "ε2": 16}, "interband_ε2": {"0.5 eV": 49, "0.75 eV": 35, "1 eV": 26, "1.25 eV": 20, "1.5 eV": 17, "2 eV": 16, "3 eV": 12, "5 eV": 7.8}, "colour_CIELAB": {"L*": 75, "a*": 1, "b*": -1, "C*": 1}, "sunlight_absorbed_by_an_opaque_piece_percent": 44, "daylight_through_a_10_nm_film_percent": 29, "width_of_hyperbolic_range_eV": 0.0, "absorption_of_a_small_sphere_in_water_um2_per_um3": {"400 to 700 nm": 18, "700 to 1350 nm": 7.0}, "mean_interband_ε2_from_800_to_2500_nm": 28}, "ground_state": {"method": "r²SCAN", "program": "dft", "energy_above_hull_meV_per_atom": 51, "magnetic_order": "ferromagnetic", "kind_of_order_is_decided_in_this_method": false}, "notes_on_the_results": {"notes": ["The free electrons' plasma energy is 4.59 eV (5.0 across c and 3.6 along c). The plasmon is given for light polarised across c, where the crystal conducts best. That polarisation's ε₁ first rises through zero at 1.75 eV, but with an ε₂ of 17 that is too damped to count as a plasmon. The lowest zero that is sharp, or has little loss, is the plasmon at 14.85 eV.", "Up to 8 eV, the mean ε₂ of the transitions between bands has a local peak of 9.3 at 6.0 eV. For light polarised across c, the ε₂ of the transitions between bands is already over 1 at 0.3 eV, the lowest energy that is looked at, so no onset is given. A clear window, in which it stays under 1 just above the plasmon, is looked for only where the plasmon lies under 5 eV.", "At 633 nm, by axis, ε is 0.76 + 16i across c and −1.0 + 17i along c. Depending on the polarisation, it reflects 49% across c and 52% along c, a contrast of 3 points.", "The absorption of a small sphere of it in water has no strong, clear peak between 0.5 and 5 eV, but rises to 48 μm² per μm³ by 5 eV. The sphere's plasmon needs ε₁ near −3.5 and a small ε₂.", "From 5.27 eV to 6.74 eV, ε₁ is negative for one polarisation and positive for another, and that is the widest of several such stretches. But to count as hyperbolic it has to be larger in size than ε₂ in both, and no such range is 0.05 eV wide. Within that stretch it comes nearest at 6.24 eV, where ε is −3.6 + 8.5i across c and 1.7 + 7.7i along c.", "The remaining notes are on the crystal's structure and ground state.", "The magnetic order is undecided, since the lowest states are too close to rank with confidence."]}, "run_times": {"this_property": ["r²SCAN single point with independent-particle optics (4 atoms, 3,456 k-points, 56 bands, k·p interpolation between the k-points, spin-polarised): 3.5 min on 4 vCPUs (Intel Xeon)."]}}